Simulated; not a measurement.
{"formula": "Ca2MgI6", "space_group": "P-31m", "property": "spin–orbit splittings at the band edges", "method": {"name": "r²SCAN with spin–orbit coupling", "program": "dft", "known_error": "In our tests on 11 semiconductors with no atom heavier than tellurium, r²SCAN's split-off energies were typically 5% under the measured ones (in Carrier and Wei, arXiv:cond-mat/0403409), while its gaps are usually too narrow, and its spin splittings have had only one test against measurement (Sakano et al., arXiv:1205.3005)."}, "notes": ["The bands, and so the gap, were made self-consistent with spin–orbit coupling, with no atom moved.", "The crystal has an inversion, which with time reversal keeps every level twofold, so no band's spins are split.", "Coordinates of k are in the reciprocal axes of the conventional cell.", "The remaining notes are on the crystal's structure and ground state.", "The gap of a halide in r²SCAN+rVV10 is typically 25 to 35% too narrow, by our tests.", "With spin–orbit coupling a gap in r²SCAN+rVV10 is usually too narrow, so it needn't be nearer the real one than the gap without."], "structure": {"cell": {"a": 7.57, "c": 6.966}, "sites": [["Ca", "2c", "1/3", "2/3", 0], ["Mg", "1a", 0, 0, 0], ["I", "6k", 0.3162, 0, 0.2487]], "relaxed_in": "r²SCAN+rVV10", "starting_structure": "a calculated one from the Alexandria database"}, "values": {"r²SCAN_gap_without_the_coupling_eV": 3.87, "r²SCAN_gap_with_the_coupling_eV": 3.58, "valence_top_at": "Γ", "conduction_bottom_at": "near k = (0.67, −0.33, 0.33)", "valence_spin_splitting_meV": 0, "valence_spin_splitting_coefficient_α_eV_Å": 0, "conduction_spin_splitting_meV": 0, "conduction_spin_splitting_coefficient_α_eV_Å": 0}, "ground_state": {"method": "r²SCAN+rVV10", "program": "dft", "energy_above_hull_meV_per_atom": 10, "magnetic_order": "none"}, "notes_on_the_results": {"notes": ["Without the coupling, the valence edge at Γ has three levels within 191 meV. With it, the second pair of levels there lies 139 meV lower than the first, and the third 807 meV lower. The closest fit to one threefold level has a split-off energy of 722 meV. That doesn't count as a value, since without the coupling another level lies 667 meV lower, and the coupling here may be strong enough to mingle the two.", "Without the coupling, the conduction edge isn't a threefold level that lies clear of the other bands, so it gets no split-off energy."]}, "run_times": {"this_property": ["r²SCAN single point, 2 runs (9 atoms): 8 s (36 k-points) and 15 s (150 k-points) on 4 vCPUs (Intel Xeon).", "r²SCAN single point with band energies, 3 runs (9 atoms, 36 k-points): from 11 s (bands at 6 k-points) to 22 s (bands at 39 k-points) on 4 vCPUs (Intel Xeon), summing to 47 s.", "r²SCAN+SOC single point with band energies (9 atoms, 36 k-points, with a search for the band edges over many further k-points): 6 s on 16 vCPUs (AMD EPYC).", "Together these used 6.3 vCPU-minutes."]}}